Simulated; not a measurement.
{"formula": "Zn", "space_group": "P6_3/mmc", "property": "the optical frequencies, with the atoms that move in each", "method": {"name": "lattice dynamics at Γ, starting from the crystal as relaxed in r²SCAN", "program": "our DFT code", "run_in": "r²SCAN", "as_run": ["Our DFT code calculated the vibrations at Γ by perturbation theory in r²SCAN, for the relaxed crystal."], "in_general": "The harmonic frequencies at the zone centre of the primitive cell are calculated in the ground state's own method and magnetic order, for a metal or an insulator. They leave out the longitudinal shift, anharmonicity and the rest of the zone, so they can't show that a crystal is stable. Against 15 or more crystals' measurements, r²SCAN's and HSE06's highest frequency was typically 2 or 3% off, more if soft. Our DFT code gives the force constants, or VASP the forces on displaced atoms, from which our own scripts take them. The scripts impose the crystal's symmetry and the acoustic sum rule, and find the modes."}, "notes": ["Our DFT code calculated the vibrations at Γ by perturbation theory in r²SCAN, for the relaxed crystal."], "values": {"lowest_optical_vibration_at_Γ_in_cm⁻¹": 80, "highest_vibration_at_Γ_without_the_longitudinal_shift_in_cm⁻¹": 151}, "structure": {"cell": {"a": 2.623, "c": 4.812}, "sites": [["Zn", "2c", "1/3", "2/3", 0.25]], "relaxed_in": "r²SCAN", "starting_structure": "a measured one from the Crystallography Open Database"}, "notes_on_the_results": {"notes": ["Optical vibrations at Γ in cm⁻¹: 80 (×2), 151.", "The root mean square of all the frequencies at Γ, with the three acoustic ones as zero, is 77 cm⁻¹."]}, "run_times": {"this_calculation": ["Our DFT code, r²SCAN DFPT Γ-point phonons with their ground state (2 atoms, 8,750 k-points): 40 s on 16 vCPUs (Intel Xeon)."]}}